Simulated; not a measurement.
{"property": "formation energy and charge levels of a defect in a 2D semiconductor or insulator", "host": "monolayer ZrSe₂ (1T)", "formula": "ZrSe2", "defect": "Ta on a site of Zr beside an adatom of H", "symbol": "Ta_Zr–H_ad", "series": ["Atoms on a site of Zr, beside an adatom of H, in monolayer ZrSe₂, with what is put in changing", "Monolayers with Ta on the site of a cation beside H as an adatom, with the host changing"], "method": "Plane-wave PAW DFT in our DFT code, on a free-standing monolayer that repeats only in its plane, with no symmetry and no vibrations. r²SCAN+rVV10 made 112 rough relaxations in a cell of 36 sites at one k-point, from different sites, remade bonds, random moves and net spins, and from the lowest neutral shapes among 120 relaxations in a learned potential. The search had no starts from the learned potential PET-MAD. In 3,051 other cases its starts gave a neutral form over 0.1 eV (4% of a typical gap) below the other first starts' in 1.0%, and such a form of another defect in 2.4%. That test covered only neutral states. r²SCAN+rVV10 relaxed the lowest few at each charge in the main cell of 108 sites at Γ, and HSE06, which has no dispersion here, relaxed the lowest few of those, and each charge's shape at the next. r²SCAN+rVV10 also tried HSE06's lowest. rev-vdW-DF2 relaxed only r²SCAN+rVV10's lowest, or failing that HSE06's. Each of these three functionals has its own lattice, which is held. Forces were brought under 0.025 eV/Å. The charges from −2 to +2 were tried. The screened hybrid is a single point on HSE06's structure. It is r²SCAN with a share of exact exchange that follows the sheet's calculated screening, from 7% at short range to 100% at long range. Spin–orbit coupling is only in the values that name it, which are single points with any moment along the normal. Each listed charge's lowest state in the main cell was tested by our DFT code's search for lower electronic states. A charged cell is corrected to a lone defect by our own form of the dielectric-slab correction (after Komsa and others, Phys. Rev. X 4, 031044), with r²SCAN+rVV10's static polarisabilities and the far atoms' potentials. The large cell has 192 sites.", "lab_check_and_known_error": "This kind missed its lab check for levels, sites and ionisation energies, and passed it for the type of doping. The levels were measured by tunnelling in Mo and W dichalcogenides on substrates, while these sheets are free, and are themselves uncertain by 0.1 to 0.35 eV. With spin–orbit shifts added, HSE06's one-electron levels missed 21 measured depths by 0.30 eV on average (14% of the gap, against a mark of 10%), mostly by being shallower, and ordered 87% of clearly different pairs rightly. Its charge transition levels missed 12 by 0.29 eV (15%), the screened hybrid's by 0.27 (14%), and both ordered only 55% rightly. HSE06 had the measured type of doping in 24 of 26 cases, and the site, shape or spin in 10 of 14, some of them measured on thicker crystals, and two hosts' ionisation energies missed by 3% on average. Before doubtful measurements were set aside those were 25 of 29, 10 of 15 and, for three hosts, 6%. No formation energy was checked against a measurement. In r²SCAN+rVV10, and mostly in Mo and W dichalcogenides, a cell about twice as large moved formation energies and levels by 0.02 eV on average (under 1% of the mean energy or gap), though a shallow carrier's can move by 0.2. In that functional VASP repeated 49 formation energies to 0.02 eV on average (0.7% of their mean size), and 99 levels to under 0.01 eV (0.3% of the gap). In 59 cases from across this kind, a search with three times the starts found an HSE06 state that was over 0.1 eV lower (4% of a typical gap) at 10 of 195 charges, by up to 0.85 eV, though at none in a Mo or W dichalcogenide.", "definitions": "A defect counts as named while its guests stay near their sites and no other atom leaves its own by most of a bond. Other defects of the same atoms, such as swaps, weren't searched in full. Charge transition levels are thermodynamic, between the lowest shapes and spins found at each charge, and include the weakly screened energy of charging a sheet in vacuum. Of the band gaps, only the screened hybrid's and G₀W₀'s have that energy too, so a level just beyond another method's edge (a negative depth) can be inside a free sheet's gap. The screened hybrid's depths can be a few tenths of an eV too large, as its gap is mostly wider than G₀W₀'s and lacks spin–orbit coupling. A substrate or a dielectric would narrow the gap, and make donors and acceptors shallower. A carrier spreads over the cell if its mean weight on the outer half of the atoms is over 60% of that on all. A charge that is only such a carrier isn't counted, and a method that doesn't hold a charge has no value for its levels. A defect that is positive at mid-gap acts as a donor, and one that is negative as an acceptor, while a neutral one may still be a deep trap. There two charges are given where a level lies within 0.1 eV, and a neutral defect's spread carrier counts as given up. The screening length is 2π times the in-plane polarisability. One-electron levels are Kohn–Sham eigenvalues above that method's valence band, aligned by the far atoms with no charge correction. They're among the ten bands on either side of the last filled one, less those that spread over the cell. Without spin or spin–orbit coupling each holds two electrons. HSE06's solid reservoirs have r²SCAN+rVV10's cells, which are scaled to its own minimum unless they hold layers, chains or molecules. In a limit that is rich in one of the host's elements, the monolayer sets the other's, and no further compound is considered. A method in which the monolayer is unstable against its elements has no such limits. Heights count from the bent sheet, and nearest atoms are in Å from the defect's middle, with z along the normal. Moments are Hirshfeld's. A small v is a vacancy.", "notes": ["Ta_Zr–H_ad(-1) is counted, in r²SCAN+rVV10 and the runs that start from it, with a net spin of 3 μB and another shape. There: One Ta lies 0.30 Å sideways from a site of Zr, with 6 Se at 2.51, 2.56 (×2), 2.67 (×2) and 2.74 Å and 4 Zr at 3.54 (×2) and 3.75 (×2) Å. One H lies 1.29 Å beyond the sheet's outer plane of atoms, in line with a site of Se along the normal, with 1 Se at 1.47 Å. The Ta and the H are 3.68 Å apart.", "Ta_Zr–H_ad(-2) is counted, in r²SCAN+rVV10 and the runs that start from it, with another shape. There: One Ta lies 0.09 Å sideways from a site of Zr, with 6 Se at 2.54 (×2), 2.62 (×2) and 2.69 (×2) Å and 6 Zr at 3.66, 3.68, 3.72, 3.78, 3.80 and 3.83 Å. One H lies 0.52 Å beyond the sheet's outer plane of atoms, in line with a site of Zr along the normal, with 1 Zr at 1.83 Å. The sheet bends by 0.2 Å across the cell. The Ta and the H are 4.16 Å apart.", "In the screened hybrid the charge -2 is stable over less than 0.15 eV, which is within the method's error."], "host_values": {"lattice_constants_Å": {"HSE06": [3.792], "r²SCAN+rVV10": [3.793], "rev-vdW-DF2": [3.777]}, "bonds_in_HSE06_Å": {"Zr–Se": [2.69]}, "band_gap_eV": {"HSE06": 1.21, "screened hybrid": 1.82, "r²SCAN+rVV10": 0.84, "rev-vdW-DF2": 0.46, "r²SCAN+rVV10 with spin–orbit coupling": 0.69, "G₀W₀ from r²SCAN, on HSE06's structure": 1.74}, "valence_band_from_the_vacuum_eV": {"HSE06": -6.18, "screened hybrid": -6.5, "r²SCAN+rVV10": -5.99, "rev-vdW-DF2": -5.76, "r²SCAN+rVV10 with spin–orbit coupling": -5.83}, "static_screening_length_in_r²SCAN+rVV10_Å": 169.1, "carriers_trapped_by_the_perfect_sheet": {"about": "In the same cells and methods, the sheet with no defect was searched for a pair of holes or of electrons that traps itself, from joined atoms and broken bonds, and in HSE06 for a single carrier, from a few distortions. A positive depth means that they are lower trapped than in the band, and a negative one that the state is metastable. No barrier to trapping was calculated, and none of this was checked against a measurement.", "states": [{"carriers": "two holes", "structure_in_HSE06": "Of the host's atoms, these have drawn together: Se–Se from 3.79 to 2.39 Å. Of the host's atoms, these have drawn apart: Se–Zr from 2.69 to 3.69 Å (×2). The sheet bends by 0.3 Å across the cell.", "transition": "(+2/0)", "above_the_valence_band_eV": {"HSE06": -0.48, "screened hybrid": -0.25, "r²SCAN+rVV10": -0.73}}]}, "formation_energy_eV_per_formula_unit": {"HSE06": -4.71, "r²SCAN+rVV10": -4.49, "rev-vdW-DF2": -3.9}}, "formation_energy_when_neutral_eV": {"from bcc Ta, H₂ gas and hcp Zr": {"HSE06": 2.79, "r²SCAN+rVV10": 2.89, "rev-vdW-DF2": 2.63, "r²SCAN+rVV10 in the large cell": 2.92}, "on the two limits": "They are lower bounds, since a guest's own compounds with the host's elements may form first, which can raise them by several eV.", "Zr-rich, with Ta from bcc Ta and H from H₂ gas": {"HSE06": 2.79, "r²SCAN+rVV10": 2.89, "rev-vdW-DF2": 2.63}, "Se-rich, with Ta from bcc Ta and H from H₂ gas": {"HSE06": -1.91, "r²SCAN+rVV10": -1.59, "rev-vdW-DF2": -1.26}}, "energy_to_part_it_into_its_two_neutral_defects_eV": {"HSE06": 0.59, "r²SCAN+rVV10": 0.41, "rev-vdW-DF2": 0.2}, "charge_with_the_Fermi_level_at_mid_gap": {"HSE06": "+2 or 0", "screened hybrid": "0", "r²SCAN+rVV10": "+2 or 0", "rev-vdW-DF2": "+1 or 0"}, "charges_stable_within_the_gap": {"HSE06": [2, 0], "screened hybrid": [2, 0, -1, -2]}, "charge_transition_levels": [{"transition": "(+2/+1)", "caution": "Some of these results are doubtful; see the notes after them.", "from_the_vacuum_eV": {"HSE06": -5.6, "screened hybrid": -5.62, "r²SCAN+rVV10": -5.63, "rev-vdW-DF2": -5.73, "r²SCAN+rVV10 with spin–orbit coupling": -5.62, "r²SCAN+rVV10 in the large cell": -5.62}, "above_the_valence_band_eV": {"HSE06": 0.58, "screened hybrid": 0.87, "r²SCAN+rVV10": 0.36, "rev-vdW-DF2": 0.03, "r²SCAN+rVV10 with spin–orbit coupling": 0.21, "r²SCAN+rVV10 in the large cell": 0.37}, "below_the_conduction_band_eV": {"HSE06": 0.63, "screened hybrid": 0.95, "r²SCAN+rVV10": 0.48, "rev-vdW-DF2": 0.43, "r²SCAN+rVV10 with spin–orbit coupling": 0.48, "r²SCAN+rVV10 in the large cell": 0.47}, "notes_on_the_results": {"caution": ["In rev-vdW-DF2 a carrier spreads over the cell, unlike in HSE06. In HSE06 the charge +1 is never the lowest (negative U)."]}}, {"transition": "(+1/0)", "caution": "Some of these results are doubtful; see the notes after them.", "from_the_vacuum_eV": {"HSE06": -5.7, "screened hybrid": -5.75, "r²SCAN+rVV10": -5.71, "rev-vdW-DF2": -5.61, "r²SCAN+rVV10 with spin–orbit coupling": -5.7, "r²SCAN+rVV10 in the large cell": -5.75}, "above_the_valence_band_eV": {"HSE06": 0.48, "screened hybrid": 0.74, "r²SCAN+rVV10": 0.28, "rev-vdW-DF2": 0.16, "r²SCAN+rVV10 with spin–orbit coupling": 0.13, "r²SCAN+rVV10 in the large cell": 0.24}, "below_the_conduction_band_eV": {"HSE06": 0.73, "screened hybrid": 1.08, "r²SCAN+rVV10": 0.56, "rev-vdW-DF2": 0.3, "r²SCAN+rVV10 with spin–orbit coupling": 0.56, "r²SCAN+rVV10 in the large cell": 0.6}, "notes_on_the_results": {"caution": ["In rev-vdW-DF2 a carrier spreads over the cell, unlike in HSE06. In HSE06 the charge +1 is never the lowest (negative U)."]}}, {"transition": "(0/-1)", "caution": "Some of these results are doubtful; see the notes after them.", "from_the_vacuum_eV": {"HSE06": -4.92, "screened hybrid": -4.95, "r²SCAN+rVV10": -4.73, "r²SCAN+rVV10 with spin–orbit coupling": -4.73, "r²SCAN+rVV10 in the large cell": -4.66}, "above_the_valence_band_eV": {"HSE06": 1.26, "screened hybrid": 1.55, "r²SCAN+rVV10": 1.26, "r²SCAN+rVV10 with spin–orbit coupling": 1.11, "r²SCAN+rVV10 in the large cell": 1.33}, "below_the_conduction_band_eV": {"HSE06": -0.05, "screened hybrid": 0.27, "r²SCAN+rVV10": -0.42, "r²SCAN+rVV10 with spin–orbit coupling": -0.42, "r²SCAN+rVV10 in the large cell": -0.49}, "notes_on_the_results": {"caution": ["The defect overlaps its images, so this value depends on the cell's size. In r²SCAN+rVV10 it moves by +0.18 eV from Γ to the zone's boundary. At the charge -1, r²SCAN+rVV10 has another shape or spin than HSE06, and rev-vdW-DF2 starts from that. At the charge -1 the carrier is lower when spread over the cell in r²SCAN+rVV10, where a higher state that holds it is counted. At the charge -1 the same atoms were 0.3 eV lower as another defect, in r²SCAN+rVV10's rough search, which isn't counted."]}}, {"transition": "(-1/-2)", "caution": "Some of these results are doubtful; see the notes after them.", "from_the_vacuum_eV": {"HSE06": -4.68, "screened hybrid": -4.72, "r²SCAN+rVV10": -4.77, "r²SCAN+rVV10 with spin–orbit coupling": -4.77, "r²SCAN+rVV10 in the large cell": -4.81}, "above_the_valence_band_eV": {"HSE06": 1.5, "screened hybrid": 1.78, "r²SCAN+rVV10": 1.22, "r²SCAN+rVV10 with spin–orbit coupling": 1.06, "r²SCAN+rVV10 in the large cell": 1.18}, "below_the_conduction_band_eV": {"HSE06": -0.29, "screened hybrid": 0.05, "r²SCAN+rVV10": -0.38, "r²SCAN+rVV10 with spin–orbit coupling": -0.37, "r²SCAN+rVV10 in the large cell": -0.33}, "notes_on_the_results": {"caution": ["At the charge -1, r²SCAN+rVV10 has another shape or spin than HSE06, and rev-vdW-DF2 starts from that. At the charge -2, r²SCAN+rVV10 has another shape or spin than HSE06, and rev-vdW-DF2 starts from that. At the charge -1 the carrier is lower when spread over the cell in r²SCAN+rVV10, where a higher state that holds it is counted. At the charge -2 the carrier is lower when spread over the cell in r²SCAN+rVV10, where a higher state that holds it is counted. At the charge -1 the same atoms were 0.3 eV lower as another defect, in r²SCAN+rVV10's rough search, which isn't counted. At the charge -2 the same atoms were 0.3 eV lower as another defect, in r²SCAN+rVV10's rough search, though against the neutral state the counted one then gained most of that in the main cell."]}}, {"transition": "(+2/0)", "from_the_vacuum_eV": {"HSE06": -5.65, "screened hybrid": -5.69, "r²SCAN+rVV10": -5.67, "rev-vdW-DF2": -5.67, "r²SCAN+rVV10 with spin–orbit coupling": -5.66, "r²SCAN+rVV10 in the large cell": -5.68}, "above_the_valence_band_eV": {"HSE06": 0.53, "screened hybrid": 0.81, "r²SCAN+rVV10": 0.32, "rev-vdW-DF2": 0.09, "r²SCAN+rVV10 with spin–orbit coupling": 0.17, "r²SCAN+rVV10 in the large cell": 0.31}, "below_the_conduction_band_eV": {"HSE06": 0.68, "screened hybrid": 1.02, "r²SCAN+rVV10": 0.52, "rev-vdW-DF2": 0.37, "r²SCAN+rVV10 with spin–orbit coupling": 0.52, "r²SCAN+rVV10 in the large cell": 0.53}}], "agreement_of_the_methods": "HSE06, r²SCAN+rVV10 and rev-vdW-DF2 agree on the sign of the formation energy from the elements, and span 0.26 eV, or 9% of the largest. HSE06, screened hybrid, r²SCAN+rVV10 and rev-vdW-DF2 agree on its charge at mid-gap, though a level lies close to there. From the vacuum, the 4 functionals' (+2/+1) levels span 0.13 eV, or 11% of HSE06's gap. From the vacuum, the 4 functionals' (+1/0) levels span 0.14 eV, or 12% of HSE06's gap. From the vacuum, the 3 functionals' (0/-1) levels span 0.22 eV, or 18% of HSE06's gap. From the vacuum, the 3 functionals' (-1/-2) levels span 0.09 eV, or 7% of HSE06's gap. From the vacuum, the 4 functionals' (+2/0) levels span 0.04 eV, or 3% of HSE06's gap.", "states": [{"charge": 2, "method": "HSE06", "net_spin_μB": 0, "structure": "One Ta lies 0.08 Å along the normal and 0.33 Å sideways from a site of Zr, with 6 Se at 2.42, 2.52 (×2), 2.63 (×2) and 2.82 Å and 4 Zr at 3.65 (×2) and 3.83 (×2) Å. One H lies 1.28 Å beyond the sheet's outer plane of atoms, in line with a site of Se along the normal, with 1 Se at 1.47 Å. The Ta and the H are 3.78 Å apart.", "Bader_charges_e": ["Ta +2.00", "H +0.00"], "one_electron_levels_in_the_gap_eV": {"HSE06": [], "r²SCAN+rVV10 with spin–orbit coupling": []}, "charge_correction_eV": 1.68, "nearest_atoms": ["Ta 1.05 0.60 -0.12", "H -1.05 -0.60 2.78", "Se -1.05 -0.60 1.32", "Se 2.69 1.55 -1.63", "Se 2.58 -0.58 1.50", "Se 0.78 2.53 1.49", "Se 0.74 -1.61 -1.50", "Se -1.02 1.44 -1.51", "Zr 4.69 0.43 0.05", "Zr 2.71 3.84 0.03", "Zr -1.16 -3.02 -0.12", "Zr -3.20 0.51 -0.13", "Zr -1.16 3.74 -0.11", "Zr 2.66 -2.88 -0.08", "Se 0.75 -3.91 1.51", "Se -3.01 2.61 1.49", "Se -4.91 -0.65 1.50", "Se -3.02 -3.92 1.50"], "next_states_found": [{"higher_by_eV": {"HSE06": 0.16}, "net_spin_μB": 0, "structure": "One Ta lies 0.33 Å along the normal and 0.40 Å sideways from a site of Zr, with 5 Se at 2.37 and 2.55 (×4) Å and 4 Zr at 3.64 (×2) and 3.85 (×2) Å. From it, that site's other neighbours are 1 Se at 3.79 Å. One H lies 1.84 Å along the normal and 1.15 Å sideways from a site of Zr, with 1 Se at 1.48 Å. The Ta and the H are 2.69 Å apart."}]}, {"charge": 1, "method": "HSE06", "net_spin_μB": 1, "structure": "One Ta lies 0.32 Å sideways from a site of Zr, with 6 Se at 2.51, 2.53, 2.55, 2.64, 2.70 and 2.74 Å and 4 Zr at 3.44, 3.64, 3.79 and 3.83 Å. One H lies 1.29 Å beyond the sheet's outer plane of atoms, in line with a site of Se along the normal, with 1 Se at 1.47 Å. The Ta and the H are 3.69 Å apart.", "largest_moments_μB": ["Ta 0.46", "Zr 0.21", "Se 0.06"], "Bader_charges_e": ["Ta +1.87", "H -0.01"], "one_electron_levels_in_the_gap_eV": {"HSE06": ["0.50: up, filled, 38% on Se, 31% on Ta, 30% on Zr"], "r²SCAN+rVV10 with spin–orbit coupling": ["0.49: filled"]}, "charge_correction_eV": 0.44, "nearest_atoms": ["Ta 1.04 0.61 0.00", "H -1.04 -0.61 2.79", "Se -1.05 -0.55 1.32", "Se 2.66 1.61 -1.64", "Se 0.76 -1.55 -1.48", "Se 0.76 2.61 1.52", "Se -1.01 1.50 -1.51", "Se 2.62 -0.60 1.59", "Zr 4.48 0.51 0.02", "Zr 2.71 3.85 0.01", "Zr -1.14 -2.97 -0.14", "Zr -1.15 3.75 -0.11", "Zr 2.66 -2.82 -0.05", "Zr -3.19 0.58 -0.17", "Se 0.73 -3.88 1.52", "Se -3.01 -3.86 1.50", "Se -3.03 2.66 1.48", "Se -4.90 -0.58 1.48"], "next_states_found": [{"higher_by_eV": {"HSE06": 0.25}, "net_spin_μB": 1, "structure": "One Ta lies 0.22 Å along the normal and 0.38 Å sideways from a site of Zr, with 5 Se at 2.43, 2.54, 2.56, 2.58 and 2.61 Å and 4 Zr at 3.45, 3.64 and 3.83 (×2) Å. From it, that site's other neighbours are 1 Se at 3.61 Å. One H lies 1.78 Å along the normal and 1.06 Å sideways from a site of Zr, with 1 Se at 1.49 Å. The Ta and the H are 2.48 Å apart."}]}, {"charge": 0, "method": "HSE06", "net_spin_μB": 0, "structure": "One Ta lies 0.38 Å along the normal from a site of Zr, with 1 H at 1.71 Å, 6 Se at 2.62 (×3) and 2.71 (×3) Å and 6 Zr at 3.80 Å. One H lies 2.09 Å along the normal from a site of Zr, with 1 Ta at 1.71 Å. The Ta and the H are 1.71 Å apart.", "Bader_charges_e": ["Ta +1.92", "H -0.25"], "one_electron_levels_in_the_gap_eV": {"HSE06": [], "r²SCAN+rVV10 with spin–orbit coupling": []}, "nearest_atoms": ["Ta 0.00 0.00 0.49", "H 0.00 0.00 2.20", "Se 2.00 -1.15 1.72", "Se -2.00 -1.15 1.72", "Se 0.00 2.31 1.72", "Se 0.00 -2.01 -1.31", "Se 1.74 1.01 -1.32", "Se -1.75 1.01 -1.32", "Zr -1.90 3.27 0.07", "Zr 1.89 3.27 0.07", "Zr -1.89 -3.27 0.07", "Zr 1.88 -3.28 0.07", "Zr -3.79 0.01 0.07", "Zr 3.78 0.01 0.07"], "next_states_found": [{"higher_by_eV": {"HSE06": 0.4}, "net_spin_μB": 2, "structure": "One Ta lies 0.08 Å along the normal and 0.38 Å sideways from a site of Zr, with 6 Se at 2.55 (×2), 2.57, 2.71 (×2) and 2.73 Å and 4 Zr at 3.40 (×2) and 3.79 (×2) Å. One H lies 1.27 Å beyond the sheet's outer plane of atoms, in line with a site of Se along the normal, with 1 Se at 1.47 Å. The Ta and the H are 3.68 Å apart."}, {"higher_by_eV": {"HSE06": 0.44}, "net_spin_μB": 2, "structure": "One Ta lies 0.34 Å sideways from a site of Zr, with 6 Se at 2.52, 2.57, 2.60, 2.63 and 2.74 (×2) Å and 4 Zr at 3.37, 3.62 (×2) and 3.83 Å. One H lies 1.26 Å beyond the sheet's outer plane of atoms, in line with a site of Se along the normal, with 1 Se at 1.47 Å. The Ta and the H are 3.70 Å apart."}]}, {"charge": -1, "method": "HSE06", "net_spin_μB": 1, "structure": "One Ta lies 0.29 Å along the normal from a site of Zr, with 1 H at 1.72 Å, 6 Se at 2.67 (×3), 2.70 (×2) and 2.72 Å and 6 Zr at 3.73 (×3) and 3.76 (×3) Å. One H lies 2.00 Å along the normal and 0.05 Å sideways from a site of Zr, with 1 Ta at 1.72 Å. The Ta and the H are 1.72 Å apart.", "largest_moments_μB": ["Ta 0.34", "Zr 0.08", "Zr 0.07", "Zr 0.06"], "Bader_charges_e": ["Ta +1.80", "H -0.25"], "one_electron_levels_in_the_gap_eV": {"HSE06": ["0.90: up, filled, 39% on Zr, 35% on Se, 24% on Ta"], "r²SCAN+rVV10 with spin–orbit coupling": ["0.44: filled", "0.56 (×2): filled"]}, "charge_correction_eV": 0.4, "nearest_atoms": ["Ta 0.01 0.01 0.39", "H -0.01 -0.01 2.11", "Se -2.00 -1.14 1.73", "Se 2.02 -1.12 1.73", "Se 0.02 2.32 1.73", "Se 0.02 -2.01 -1.38", "Se -1.74 1.05 -1.38", "Se 1.78 1.05 -1.39", "Zr 3.73 0.02 0.06", "Zr -3.70 0.03 0.08", "Zr -1.84 -3.21 0.10", "Zr 1.88 3.26 0.06", "Zr -1.86 3.27 0.08", "Zr 1.89 -3.23 0.10"], "next_states_found": [{"higher_by_eV": {"HSE06": 0.35}, "net_spin_μB": 3, "structure": "One Ta lies 0.38 Å sideways from a site of Zr, with 6 Se at 2.55, 2.58 (×2), 2.71 (×2) and 2.74 Å and 4 Zr at 3.38 (×2) and 3.71 (×2) Å. One H lies 1.25 Å beyond the sheet's outer plane of atoms, in line with a site of Se along the normal, with 1 Se at 1.47 Å. The Ta and the H are 3.71 Å apart."}, {"higher_by_eV": {"HSE06": 0.36}, "net_spin_μB": 1, "structure": "One Ta lies 0.12 Å sideways from a site of Zr, with 6 Se at 2.53, 2.55, 2.61, 2.65, 2.68 and 2.70 Å and 6 Zr at 3.58, 3.67, 3.78, 3.80 (×2) and 3.85 Å. One H lies 0.56 Å beyond the sheet's outer plane of atoms, in line with a site of Zr along the normal, with 1 Zr at 1.81 Å. The sheet bends by 0.2 Å across the cell. The Ta and the H are 4.21 Å apart."}]}, {"charge": -2, "method": "HSE06", "net_spin_μB": 2, "structure": "One Ta lies 0.21 Å along the normal from a site of Zr, with 1 H at 1.72 Å, 6 Se at 2.71 Å and 6 Zr at 3.69 Å. One H lies 1.94 Å along the normal from a site of Zr, with 1 Ta at 1.72 Å. The Ta and the H are 1.72 Å apart.", "largest_moments_μB": ["Ta 0.64", "Zr 0.11", "Zr 0.11", "Zr 0.11", "Zr 0.11", "Zr 0.11", "Zr 0.11"], "Bader_charges_e": ["Ta +1.69", "H -0.25"], "one_electron_levels_in_the_gap_eV": {"HSE06": ["0.85 (×2): up, filled, 40% on Zr, 34% on Se, 23% on Ta"], "r²SCAN+rVV10 with spin–orbit coupling": ["0.54: filled", "0.59: filled"]}, "charge_correction_eV": 1.61, "nearest_atoms": ["Ta 0.00 0.00 0.31", "H 0.00 0.00 2.03", "Se 1.99 -1.15 1.75", "Se -1.99 -1.15 1.74", "Se 0.00 2.30 1.74", "Se -1.79 1.03 -1.45", "Se 1.79 1.03 -1.45", "Se 0.00 -2.06 -1.45", "Zr 3.68 0.00 0.08", "Zr -3.68 0.00 0.08", "Zr -1.84 3.19 0.08", "Zr 1.84 -3.19 0.08", "Zr 1.84 3.19 0.08", "Zr -1.84 -3.19 0.08"]}], "lowest_neutral_shapes_of_the_search": [{"method": "r²SCAN+rVV10, roughly, in the small cell", "above_the_lowest_eV": 0.0, "net_spin_μB": 0, "structure": "One Ta lies 0.34 Å along the normal from a site of Zr, with 1 H at 1.71 Å, 6 Se at 2.62 (×3) and 2.71 (×3) Å and 6 Zr at 3.80 Å. One H lies 2.05 Å along the normal from a site of Zr, with 1 Ta at 1.71 Å. The Ta and the H are 1.71 Å apart."}, {"method": "r²SCAN+rVV10, roughly, in the small cell", "above_the_lowest_eV": 0.43, "net_spin_μB": 0, "structure": "One Ta lies 0.20 Å sideways from a site of Zr, with 6 Se at 2.47, 2.53, 2.60 (×2) and 2.75 (×2) Å and 6 Zr at 3.50, 3.74, 3.77, 3.88 (×2) and 3.91 Å. One H lies 0.21 Å beyond the sheet's outer plane of atoms, leaning from its nearest atom, with 1 Zr at 1.86 Å. The Ta and the H are 3.88 Å apart."}, {"method": "r²SCAN+rVV10, roughly, in the small cell", "above_the_lowest_eV": 0.44, "net_spin_μB": 0, "structure": "One Ta lies 0.16 Å sideways from a site of Zr, with 6 Se at 2.48, 2.51, 2.60 (×2), 2.71 and 2.74 Å and 6 Zr at 3.58, 3.75, 3.77, 3.88 (×2) and 3.89 Å. One H lies 0.36 Å beyond the sheet's outer plane of atoms, leaning from its nearest atom, with 1 Zr at 1.84 Å. The Ta and the H are 4.02 Å apart."}, {"method": "r²SCAN+rVV10, roughly, in the small cell", "above_the_lowest_eV": 0.46, "net_spin_μB": 2, "structure": "One Ta lies 0.05 Å along the normal and 0.38 Å sideways from a site of Zr, with 6 Se at 2.55 (×3), 2.67, 2.71 and 2.75 Å and 4 Zr at 3.36, 3.48, 3.76 and 3.84 Å. One H lies 1.29 Å beyond the sheet's outer plane of atoms, in line with a site of Se along the normal, with 1 Se at 1.47 Å. The Ta and the H are 3.72 Å apart."}], "run_times": ["r²SCAN+rVV10 single point in our DFT code (36 atoms): 15 s on 4 vCPUs (AMD EPYC).", "r²SCAN+rVV10 rough relaxations of the search, up to eight in turn, in our DFT code, 17 runs (37 atoms): 333 to 1,744 s each on 4 vCPUs (AMD EPYC 9755).", "relaxations with a learned potential, and not DFT (37 atoms): 3 s on one shared H100.", "r²SCAN+rVV10 single point in our DFT code, 7 runs (108 to 109 atoms): 99 to 424 s each on 16 vCPUs (AMD EPYC, AMD EPYC 9755).", "r²SCAN+rVV10 relaxation in our DFT code, 13 runs (109 atoms): 231 to 906 s each on 16 vCPUs (AMD EPYC 9755).", "HSE06 single point in our DFT code (108 atoms): 17 s on one H200.", "HSE06 relaxation in our DFT code, 18 runs (109 atoms): 17 to 60 s each on one H100.", "HSE06 search for a lower electronic state in our DFT code, 5 runs (109 atoms): 60 to 96 s each on one H100.", "r²SCAN+rVV10 search for a lower electronic state in our DFT code, 6 runs (109 atoms): 605 to 1,024 s each on 16 vCPUs (AMD EPYC 9755).", "screened hybrid single point in our DFT code (108 atoms): 40 s on one H200.", "screened hybrid single point with a search for a lower electronic state in our DFT code, 5 runs (109 atoms): 72 to 252 s each on one H100.", "rev-vdW-DF2 single point in our DFT code (108 atoms): 76 s on 16 vCPUs (AMD EPYC).", "rev-vdW-DF2 relaxation with a search for a lower electronic state in our DFT code, 5 runs (109 atoms): 271 to 756 s each on 16 vCPUs (AMD EPYC 9755).", "r²SCAN+rVV10 spin–orbit single point in our DFT code (108 atoms): 14 s on one H200.", "r²SCAN+rVV10 spin–orbit single point with a search for a lower electronic state in our DFT code, 5 runs (109 atoms): 28 to 71 s each on one H100.", "r²SCAN+rVV10 single point in our DFT code (192 atoms): 14 s on one H200.", "r²SCAN+rVV10 relaxation in our DFT code, 5 runs (193 atoms): 22 to 42 s each on one H100."]}